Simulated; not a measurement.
{"formula": "Na4Ga3Si3O12Br", "space_group": "P-43n", "property": "orbital make-up of the electronic states", "method": {"name": "r²SCAN, with Löwdin's projections of the states", "program": "our DFT code", "known_error": "In our tests on 61 crystals, our DFT code and VASP agreed within 0.05 eV on a centre and 1 point on a share nine times in ten, but another choice of orbitals often changes a share by 10 to 60% of itself, and typically moves a centre by 0.1 eV, or by 0.3 for an early metal's d and 0.7 for a metal's p."}, "notes": ["Our DFT code projects the states on free atoms' orbitals, made orthogonal by Löwdin's method, and our own script averages over energy, so counts and shares are approximate.", "A shell's centre is the mean energy of the middle 80% of its filled states, over all its element's atoms, and its marks are the means around their 10% and 90% points. Its count includes its share of the bonds, so a formally empty shell has one too.", "What a shell has below the lowest energy that is counted, as in the 2s bands of N, O and F, is left out, so its count can be short.", "Energies are from the valence-band top, and states are counted down to −12 eV, or −17 for Ga 4s. A shell may have gaps between its marks, so its centre is a mean and needn't be a level. Weight in a distant band can pull a mark far out, and the centre too.", "The shares of the highest filled and the lowest empty state are means over any states that are degenerate with them. Those within 0.3 eV can differ, since a flatter band nearby can outweigh that state.", "These states are calculated without spin–orbit coupling, which would split Br 4p.", "The remaining notes are on the crystal's structure and ground state.", "The gap in r²SCAN is typically 20 to 30% too narrow, by our tests."], "caution": "Some of these results are doubtful; see the notes after them.", "values": {"filled_shells": {"Ga 4s": {"electrons_per_atom": 0.5, "centre_eV": -6.01, "lower_mark_eV": -7.1, "upper_mark_eV": -3.3}, "Ga 4p": {"electrons_per_atom": 0.8, "centre_eV": -3.36, "lower_mark_eV": -5.1, "upper_mark_eV": -1.3}, "Si 3p": {"electrons_per_atom": 0.9, "centre_eV": -3.43, "lower_mark_eV": -5.1, "upper_mark_eV": -1.6}, "O 2p": {"electrons_per_atom": 5.1, "centre_eV": -1.97, "lower_mark_eV": -5.1, "upper_mark_eV": -0.3}, "Br 4p": {"electrons_per_atom": 5.7, "centre_eV": -0.09, "lower_mark_eV": -0.3, "upper_mark_eV": 0.0}}, "shares_within_0.3_eV_of_the_valence_band_top_percent": {"O 2p": 53, "Br 4p": 45, "the rest": 2}, "shares_within_0.3_eV_of_the_conduction_band_bottom_percent": {"Ga 4s": 13, "O 2p": 4, "Ga 4p": 1, "the rest": 81}, "shares_of_the_highest_filled_state_percent": {"Br 4p": 57, "O 2p": 40, "the rest": 2}, "shares_of_the_lowest_empty_state_percent": {"Ga 4s": 13, "O 2p": 2, "the rest": 84}}, "structure": {"cell": {"a": 9.001}, "sites": [["Na", "8e", 0.181, 0.181, 0.181], ["Ga", "6c", 0.25, 0.5, 0], ["Si", "6d", 0.25, 0, 0.5], ["O", "24i", 0.0696, 0.365, 0.6518], ["Br", "2a", 0, 0, 0]], "relaxed_in": "r²SCAN", "starting_structure": "a calculated one from the Materials Project"}, "ground_state": {"method": "r²SCAN", "program": "our DFT code", "energy_above_hull_meV_per_atom": 0, "magnetic_order": "none"}, "notes_on_the_results": {"notes": ["The rest of the states lies in shells that aren't named, such as most elements' outer s, or in no orbital, as between the atoms. At the conduction-band bottom it is so large that the named shells are a poor description. Most metals' empty p shells aren't projected on, so their neighbours' counts and shares take in part of that weight."]}, "run_times": {"this_property": ["Our DFT code, r²SCAN single point with density of states (46 atoms, 3×3×3 k-mesh, 6×6×6 k-mesh for the density of states): 78 s on 16 vCPUs (AMD EPYC)."]}}